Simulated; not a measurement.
{"series": "Ions by the loss of PH3 from MCl3(PH3), in the gas", "what_changes": "the central atom, M", "about": "These values are gathered from the members' own records, and the series may have further members that aren't given here. A pair of members is compared in the methods that have both. The methods disagree on it if two put it in opposite orders, each by more than any stated margin, and it's otherwise too close to tell if one is within that margin. Signs are counted likewise. A percentage is null where the mean size is within the margin. Agreement between methods doesn't show that they're right.", "quantities": [{"quantity": "the threshold at 0 K of dissociative ionisation, in eV", "methods_and_checks": ["A threshold is the least energy that an electron has to bring for the parts at rest, with no barrier or resonance calculated, and a negative one means that the step gives out energy. Single points in PySCF, in a triple-zeta basis with diffuse functions (quadruple zeta for CCSD(T)), on ωB97X-D3(BJ) structures, with a shared spin–orbit shift and, unless the value is vertical, zero-point energy. A member may never have been made. Each ion has the lowest form that any start reached. Other isomers weren't searched for, and may lie lower. The check that follows covers only the members that are marked as within it. On 16 measured thresholds of dissociative ionisation (of halomethanes, three hydrides and three carbonyls), ωB97M-V is off by a mean of 0.25 eV (2.1%), which passes the limit of 3% that was set beforehand, as do its trends."], "members": [{"member": "e⁻ + ScCl3(PH3) → ScCl3⁺ + PH3 + 2 e⁻", "ωB97M-V": 11.8, "PBE0-D3(BJ)": 11.67, "r²SCAN-D4": 11.56, "B2GP-PLYP-D3(BJ)": 11.98, "CCSD(T)": 12.03}, {"member": "e⁻ + YCl3(PH3) → YCl3⁺ + PH3 + 2 e⁻", "ωB97M-V": 11.41, "PBE0-D3(BJ)": 11.27, "r²SCAN-D4": 11.16, "B2GP-PLYP-D3(BJ)": 11.57, "CCSD(T)": 11.58}, {"member": "e⁻ + LaCl3(PH3) → LaCl3⁺ + PH3 + 2 e⁻", "ωB97M-V": 10.76, "PBE0-D3(BJ)": 10.64, "r²SCAN-D4": 10.52, "B2GP-PLYP-D3(BJ)": 10.92, "CCSD(T)": 10.86}, {"member": "e⁻ + BCl3(PH3) → BCl3⁺ + PH3 + 2 e⁻", "ωB97M-V": 11.58, "PBE0-D3(BJ)": 11.57, "r²SCAN-D4": 11.37, "B2GP-PLYP-D3(BJ)": 11.67, "CCSD(T)": 11.75}, {"member": "e⁻ + AlCl3(PH3) → AlCl3⁺ + PH3 + 2 e⁻", "ωB97M-V": 12.12, "PBE0-D3(BJ)": 12.06, "r²SCAN-D4": 11.94, "B2GP-PLYP-D3(BJ)": 12.23, "CCSD(T)": 12.3}, {"member": "e⁻ + InCl3(PH3) → InCl3⁺ + PH3 + 2 e⁻", "ωB97M-V": 11.68, "PBE0-D3(BJ)": 11.56, "r²SCAN-D4": 11.49, "B2GP-PLYP-D3(BJ)": 11.78, "CCSD(T)": 11.8}], "agreement": {"margin": 0.05, "all methods": {"on_each_member's_sign": {"agree": 6, "disagree": 0}, "on_each_pair's_order": {"agree": 14, "disagree": 0, "too_close_to_tell": 1}}, "PBE0-D3(BJ) against ωB97M-V": {"on_each_member's_sign": {"agree": 6, "disagree": 0}, "on_each_pair's_order": {"agree": 14, "disagree": 0, "too_close_to_tell": 1}, "mean_difference": -0.0967, "mean_absolute_difference_as_percent_of_the_mean_size": 0.8, "mean_absolute_difference_in_changes_between_members_as_percent_of_their_mean_size": 10.7}, "r²SCAN-D4 against ωB97M-V": {"on_each_member's_sign": {"agree": 6, "disagree": 0}, "on_each_pair's_order": {"agree": 15, "disagree": 0}, "mean_difference": -0.218, "mean_absolute_difference_as_percent_of_the_mean_size": 1.9, "mean_absolute_difference_in_changes_between_members_as_percent_of_their_mean_size": 6.6}, "B2GP-PLYP-D3(BJ) against ωB97M-V": {"on_each_member's_sign": {"agree": 6, "disagree": 0}, "on_each_pair's_order": {"agree": 15, "disagree": 0}, "mean_difference": 0.133, "mean_absolute_difference_as_percent_of_the_mean_size": 1.2, "mean_absolute_difference_in_changes_between_members_as_percent_of_their_mean_size": 8.4}, "CCSD(T) against ωB97M-V": {"on_each_member's_sign": {"agree": 6, "disagree": 0}, "on_each_pair's_order": {"agree": 14, "disagree": 0, "too_close_to_tell": 1}, "mean_difference": 0.162, "mean_absolute_difference_as_percent_of_the_mean_size": 1.4, "mean_absolute_difference_in_changes_between_members_as_percent_of_their_mean_size": 10.3}}}, {"quantity": "the threshold at 0 K of dissociative attachment, with the electron on what remains, in eV", "methods_and_checks": ["A threshold is the least energy that an electron has to bring for the parts at rest, with no barrier or resonance calculated, and a negative one means that the step gives out energy. Single points in PySCF, in a triple-zeta basis with diffuse functions (quadruple zeta for CCSD(T)), on ωB97X-D3(BJ) structures, with a shared spin–orbit shift and, unless the value is vertical, zero-point energy. A member may never have been made. Each ion has the lowest form that any start reached. Other isomers weren't searched for, and may lie lower. Thresholds of attachment aren't checked against measurements."], "members": [{"member": "e⁻ + ScCl3(PH3) → ScCl3⁻ + PH3", "ωB97M-V": -1.06, "PBE0-D3(BJ)": -0.91, "r²SCAN-D4": -0.93, "B2GP-PLYP-D3(BJ)": -0.75, "CCSD(T)": -0.79}, {"member": "e⁻ + YCl3(PH3) → YCl3⁻ + PH3", "ωB97M-V": -0.64, "PBE0-D3(BJ)": -0.67, "r²SCAN-D4": -0.75, "B2GP-PLYP-D3(BJ)": -0.56, "CCSD(T)": -0.7}, {"member": "e⁻ + LaCl3(PH3) → LaCl3⁻ + PH3", "ωB97M-V": -0.72, "PBE0-D3(BJ)": -0.76, "r²SCAN-D4": -0.85, "B2GP-PLYP-D3(BJ)": -0.66, "CCSD(T)": -0.83}, {"member": "e⁻ + BCl3(PH3) → BCl3⁻ + PH3", "ωB97M-V": -0.24, "PBE0-D3(BJ)": -0.25, "r²SCAN-D4": -0.42, "B2GP-PLYP-D3(BJ)": -0.2, "CCSD(T)": -0.29}, {"member": "e⁻ + AlCl3(PH3) → AlCl3⁻ + PH3", "ωB97M-V": -0.51, "PBE0-D3(BJ)": -0.58, "r²SCAN-D4": -0.66, "B2GP-PLYP-D3(BJ)": -0.47, "CCSD(T)": -0.56}, {"member": "e⁻ + InCl3(PH3) → InCl3⁻ + PH3", "ωB97M-V": -1.75, "PBE0-D3(BJ)": -1.71, "r²SCAN-D4": -1.82, "B2GP-PLYP-D3(BJ)": -1.64, "CCSD(T)": -1.72}], "agreement": {"margin": 0.05, "all methods": {"on_each_member's_sign": {"agree": 6, "disagree": 0}, "on_each_pair's_order": {"agree": 14, "disagree": 0, "too_close_to_tell": 1}}, "PBE0-D3(BJ) against ωB97M-V": {"on_each_member's_sign": {"agree": 6, "disagree": 0}, "on_each_pair's_order": {"agree": 15, "disagree": 0}, "mean_difference": 0.00667, "mean_absolute_difference_as_percent_of_the_mean_size": 6.9, "mean_absolute_difference_in_changes_between_members_as_percent_of_their_mean_size": 14.7}, "r²SCAN-D4 against ωB97M-V": {"on_each_member's_sign": {"agree": 6, "disagree": 0}, "on_each_pair's_order": {"agree": 15, "disagree": 0}, "mean_difference": -0.085, "mean_absolute_difference_as_percent_of_the_mean_size": 15.7, "mean_absolute_difference_in_changes_between_members_as_percent_of_their_mean_size": 19.5}, "B2GP-PLYP-D3(BJ) against ωB97M-V": {"on_each_member's_sign": {"agree": 6, "disagree": 0}, "on_each_pair's_order": {"agree": 15, "disagree": 0}, "mean_difference": 0.107, "mean_absolute_difference_as_percent_of_the_mean_size": 13.0, "mean_absolute_difference_in_changes_between_members_as_percent_of_their_mean_size": 17.0}, "CCSD(T) against ωB97M-V": {"on_each_member's_sign": {"agree": 6, "disagree": 0}, "on_each_pair's_order": {"agree": 14, "disagree": 0, "too_close_to_tell": 1}, "mean_difference": 0.005, "mean_absolute_difference_as_percent_of_the_mean_size": 11.6, "mean_absolute_difference_in_changes_between_members_as_percent_of_their_mean_size": 23.4}}}]}